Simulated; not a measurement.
{"series": "Ions by the loss of F from WF5X, in the gas", "what_changes": "the ligand X", "about": "These values are gathered from the members' own records, and the series may have further members that aren't given here. A pair of members is compared in the methods that have both. The methods disagree on it if two put it in opposite orders, each by more than any stated margin, and it's otherwise too close to tell if one is within that margin. Signs are counted likewise. A percentage is null where the mean size is within the margin. Agreement between methods doesn't show that they're right.", "quantities": [{"quantity": "the threshold at 0 K of dissociative attachment, with the electron on what is lost, in eV", "methods_and_checks": ["A threshold is the least energy that an electron has to bring for the parts at rest, with no barrier or resonance calculated, and a negative one means that the step gives out energy. Single points in PySCF, in a triple-zeta basis with diffuse functions (quadruple zeta for CCSD(T)), on ωB97X-D3(BJ) structures, with a shared spin–orbit shift and, unless the value is vertical, zero-point energy. A member may never have been made. Each ion has the lowest form that any start reached. Other isomers weren't searched for, and may lie lower. Thresholds of attachment aren't checked against measurements."], "members": [{"member": "e⁻ + WHF5 → WHF4 + F⁻ (X = H)", "ωB97M-V": 0.89, "PBE0-D3(BJ)": 1.08, "r²SCAN-D4": 1.4, "B2GP-PLYP-D3(BJ)": 0.97, "CCSD(T)": 0.92}, {"member": "e⁻ + WEtF5 → WEtF4 + F⁻ (X = Et)", "ωB97M-V": 0.83, "PBE0-D3(BJ)": 0.97, "r²SCAN-D4": 1.32, "B2GP-PLYP-D3(BJ)": 0.91}, {"member": "e⁻ + W(iPr)F5 → W(iPr)F4 + F⁻ (X = iPr, isopropyl)", "ωB97M-V": 0.87, "PBE0-D3(BJ)": 1.01, "r²SCAN-D4": 1.36, "B2GP-PLYP-D3(BJ)": 0.94}, {"member": "e⁻ + W(tBu)F5 → W(tBu)F4 + F⁻ (X = tBu, tert-butyl)", "ωB97M-V": 0.81, "PBE0-D3(BJ)": 0.94, "r²SCAN-D4": 1.3, "B2GP-PLYP-D3(BJ)": 0.89}, {"member": "e⁻ + W(CF3)F5 → W(CF3)F4 + F⁻ (X = CF3, trifluoromethyl)", "ωB97M-V": 0.96, "PBE0-D3(BJ)": 1.11, "r²SCAN-D4": 1.47, "B2GP-PLYP-D3(BJ)": 1.06}, {"member": "e⁻ + W(vinyl)F5 → W(vinyl)F4 + F⁻ (X = vinyl, vinyl)", "ωB97M-V": 0.72, "PBE0-D3(BJ)": 0.87, "r²SCAN-D4": 1.24, "B2GP-PLYP-D3(BJ)": 0.82}, {"member": "e⁻ + WPhF5 → WPhF4 + F⁻ (X = Ph)", "ωB97M-V": 0.65, "PBE0-D3(BJ)": 0.79, "r²SCAN-D4": 1.16, "B2GP-PLYP-D3(BJ)": 0.74}, {"member": "e⁻ + W(SiMe3)F5 → W(SiMe3)F4 + F⁻ (X = SiMe3, trimethylsilyl)", "ωB97M-V": 0.9, "PBE0-D3(BJ)": 0.99, "r²SCAN-D4": 1.29, "B2GP-PLYP-D3(BJ)": 0.92}, {"member": "e⁻ + WF6 → WF5 + F⁻ (X = F)", "ωB97M-V": 1.58, "PBE0-D3(BJ)": 1.73, "r²SCAN-D4": 2.13, "B2GP-PLYP-D3(BJ)": 1.71, "CCSD(T)": 1.67}, {"member": "e⁻ + WF5Cl → WF4Cl + F⁻ (X = Cl)", "ωB97M-V": 1.19, "PBE0-D3(BJ)": 1.37, "r²SCAN-D4": 1.76, "B2GP-PLYP-D3(BJ)": 1.35, "CCSD(T)": 1.28}, {"member": "e⁻ + WF5(NCO) → WF4(NCO) + F⁻ (X = NCO, isocyanato)", "ωB97M-V": 1.35, "PBE0-D3(BJ)": 1.55, "r²SCAN-D4": 1.93, "B2GP-PLYP-D3(BJ)": 1.52}, {"member": "e⁻ + WF5(NH2) → WF4(NH2) + F⁻ (X = NH2, amido)", "ωB97M-V": 0.93, "PBE0-D3(BJ)": 1.08, "r²SCAN-D4": 1.45, "B2GP-PLYP-D3(BJ)": 1.06, "CCSD(T)": 1.03}, {"member": "e⁻ + WF5(NHMe) → WF4(NHMe) + F⁻ (X = NHMe, methylamido)", "ωB97M-V": 0.96, "PBE0-D3(BJ)": 1.12, "r²SCAN-D4": 1.49, "B2GP-PLYP-D3(BJ)": 1.11}, {"member": "e⁻ + WF5(NHtBu) → WF4(NHtBu) + F⁻ (X = NHtBu, tert-butylamido)", "ωB97M-V": 0.92, "PBE0-D3(BJ)": 1.07, "r²SCAN-D4": 1.43, "B2GP-PLYP-D3(BJ)": 1.06}, {"member": "e⁻ + WF5(NEtMe) → WF4(NEtMe) + F⁻ (X = NEtMe, ethylmethylamido)", "ωB97M-V": 1.02, "PBE0-D3(BJ)": 1.18, "r²SCAN-D4": 1.56, "B2GP-PLYP-D3(BJ)": 1.17}, {"member": "e⁻ + WF5(NEt2) → WF4(NEt2) + F⁻ (X = NEt2, diethylamido)", "ωB97M-V": 1.01, "PBE0-D3(BJ)": 1.18, "r²SCAN-D4": 1.55, "B2GP-PLYP-D3(BJ)": 1.17}, {"member": "e⁻ + WF5(NiPr2) → WF4(NiPr2) + F⁻ (X = NiPr2, diisopropylamido)", "ωB97M-V": 0.99, "PBE0-D3(BJ)": 1.12, "r²SCAN-D4": 1.5, "B2GP-PLYP-D3(BJ)": 1.14}, {"member": "e⁻ + WF5(OH) → WF4(OH) + F⁻ (X = OH, hydroxo)", "ωB97M-V": 1.35, "PBE0-D3(BJ)": 1.49, "r²SCAN-D4": 1.86, "B2GP-PLYP-D3(BJ)": 1.47, "CCSD(T)": 1.41}, {"member": "e⁻ + WF5(OEt) → WF4(OEt) + F⁻ (X = OEt, ethoxo)", "ωB97M-V": 1.52, "PBE0-D3(BJ)": 1.7, "r²SCAN-D4": 2.04, "B2GP-PLYP-D3(BJ)": 1.68}, {"member": "e⁻ + WF5(OiPr) → WF4(OiPr) + F⁻ (X = OiPr, isopropoxo)", "ωB97M-V": 1.52, "PBE0-D3(BJ)": 1.7, "r²SCAN-D4": 2.04, "B2GP-PLYP-D3(BJ)": 1.68}, {"member": "e⁻ + WF5(OtBu) → WF4(OtBu) + F⁻ (X = OtBu, tert-butoxo)", "ωB97M-V": 1.6, "PBE0-D3(BJ)": 1.79, "r²SCAN-D4": 2.17, "B2GP-PLYP-D3(BJ)": 1.77}, {"member": "e⁻ + WF5(OSiMe3) → WF4(OSiMe3) + F⁻ (X = OSiMe3, trimethylsiloxo)", "ωB97M-V": 1.55, "PBE0-D3(BJ)": 1.74, "r²SCAN-D4": 2.12, "B2GP-PLYP-D3(BJ)": 1.7}, {"member": "e⁻ + WF5(SH) → WF4(SH) + F⁻ (X = SH, sulfanyl)", "ωB97M-V": 0.72, "PBE0-D3(BJ)": 0.88, "r²SCAN-D4": 1.23, "B2GP-PLYP-D3(BJ)": 0.86, "CCSD(T)": 0.81}, {"member": "e⁻ + WF5(SMe) → WF4(SMe) + F⁻ (X = SMe, methanethiolato)", "ωB97M-V": 0.7, "PBE0-D3(BJ)": 0.86, "r²SCAN-D4": 1.2, "B2GP-PLYP-D3(BJ)": 0.86}], "agreement": {"margin": 0.05, "all methods": {"on_each_member's_sign": {"agree": 24, "disagree": 0}, "on_each_pair's_order": {"agree": 227, "disagree": 0, "too_close_to_tell": 49}}, "PBE0-D3(BJ) against ωB97M-V": {"on_each_member's_sign": {"agree": 24, "disagree": 0}, "on_each_pair's_order": {"agree": 233, "disagree": 0, "too_close_to_tell": 43}, "mean_difference": 0.158, "mean_absolute_difference_as_percent_of_the_mean_size": 14.8, "mean_absolute_difference_in_changes_between_members_as_percent_of_their_mean_size": 8.0}, "r²SCAN-D4 against ωB97M-V": {"on_each_member's_sign": {"agree": 24, "disagree": 0}, "on_each_pair's_order": {"agree": 238, "disagree": 0, "too_close_to_tell": 38}, "mean_difference": 0.519, "mean_absolute_difference_as_percent_of_the_mean_size": 48.8, "mean_absolute_difference_in_changes_between_members_as_percent_of_their_mean_size": 11.1}, "B2GP-PLYP-D3(BJ) against ωB97M-V": {"on_each_member's_sign": {"agree": 24, "disagree": 0}, "on_each_pair's_order": {"agree": 233, "disagree": 0, "too_close_to_tell": 43}, "mean_difference": 0.126, "mean_absolute_difference_as_percent_of_the_mean_size": 11.8, "mean_absolute_difference_in_changes_between_members_as_percent_of_their_mean_size": 12.4}, "CCSD(T) against ωB97M-V": {"on_each_member's_sign": {"agree": 6, "disagree": 0}, "on_each_pair's_order": {"agree": 14, "disagree": 0, "too_close_to_tell": 1}, "mean_difference": 0.0767, "mean_absolute_difference_as_percent_of_the_mean_size": 6.9, "mean_absolute_difference_in_changes_between_members_as_percent_of_their_mean_size": 7.4}}}, {"quantity": "the threshold at 0 K of dissociative ionisation, in eV", "methods_and_checks": ["A threshold is the least energy that an electron has to bring for the parts at rest, with no barrier or resonance calculated, and a negative one means that the step gives out energy. Single points in PySCF, in a triple-zeta basis with diffuse functions (quadruple zeta for CCSD(T)), on ωB97X-D3(BJ) structures, with a shared spin–orbit shift and, unless the value is vertical, zero-point energy. A member may never have been made. Each ion has the lowest form that any start reached. Other isomers weren't searched for, and may lie lower. The check that follows covers only the members that are marked as within it. On 16 measured thresholds of dissociative ionisation (of halomethanes, three hydrides and three carbonyls), ωB97M-V is off by a mean of 0.25 eV (2.1%), which passes the limit of 3% that was set beforehand, as do its trends."], "members": [{"member": "e⁻ + WHF5 → WHF4⁺ + F + 2 e⁻ (X = H)", "ωB97M-V": 13.27, "PBE0-D3(BJ)": 13.18, "r²SCAN-D4": 13.36, "B2GP-PLYP-D3(BJ)": 13.22, "CCSD(T)": 13.25}, {"member": "e⁻ + WEtF5 → WEtF4⁺ + F + 2 e⁻ (X = Et)", "ωB97M-V": 12.47, "PBE0-D3(BJ)": 12.33, "r²SCAN-D4": 12.51, "B2GP-PLYP-D3(BJ)": 12.42}, {"member": "e⁻ + W(iPr)F5 → W(iPr)F4⁺ + F + 2 e⁻ (X = iPr, isopropyl)", "ωB97M-V": 12.31, "PBE0-D3(BJ)": 12.15, "r²SCAN-D4": 12.33, "B2GP-PLYP-D3(BJ)": 12.26}, {"member": "e⁻ + W(tBu)F5 → W(tBu)F4⁺ + F + 2 e⁻ (X = tBu, tert-butyl)", "ωB97M-V": 12.11, "PBE0-D3(BJ)": 11.92, "r²SCAN-D4": 12.1, "B2GP-PLYP-D3(BJ)": 12.03}, {"member": "e⁻ + W(CF3)F5 → W(CF3)F4⁺ (rearranged) + F + 2 e⁻ (X = CF3, trifluoromethyl)", "note": "W(CF3)F4⁺ has 1 new W–F contact at a bonding distance (2.23 Å). So this value isn't comparable with an intact ion's.", "ωB97M-V": 13.39, "PBE0-D3(BJ)": 13.28, "r²SCAN-D4": 13.39, "B2GP-PLYP-D3(BJ)": 13.36}, {"member": "e⁻ + W(vinyl)F5 → W(vinyl)F4⁺ + F + 2 e⁻ (X = vinyl, vinyl)", "ωB97M-V": 12.44, "PBE0-D3(BJ)": 12.3, "r²SCAN-D4": 12.49, "B2GP-PLYP-D3(BJ)": 12.38}, {"member": "e⁻ + WPhF5 → WPhF4⁺ + F + 2 e⁻ (X = Ph)", "ωB97M-V": 11.99, "PBE0-D3(BJ)": 11.79, "r²SCAN-D4": 11.97, "B2GP-PLYP-D3(BJ)": 11.85}, {"member": "e⁻ + W(SiMe3)F5 → W(SiMe3)F4⁺ + F + 2 e⁻ (X = SiMe3, trimethylsilyl)", "note": "The methods disagree on the spin of W(SiMe3)F4⁺: the triplet is lower in ωB97M-V, by up to 0.12 eV. The relaxed W(SiMe3)F4⁺ is taken as the singlet in every method.", "ωB97M-V": 11.94, "PBE0-D3(BJ)": 11.84, "r²SCAN-D4": 12.04, "B2GP-PLYP-D3(BJ)": 11.93}, {"member": "e⁻ + WF6 → WF5⁺ + F + 2 e⁻ (X = F)", "ωB97M-V": 14.09, "PBE0-D3(BJ)": 13.96, "r²SCAN-D4": 14.12, "B2GP-PLYP-D3(BJ)": 14.06, "CCSD(T)": 14.12}, {"member": "e⁻ + WF5Cl → WF4Cl⁺ + F + 2 e⁻ (X = Cl)", "ωB97M-V": 13.53, "PBE0-D3(BJ)": 13.4, "r²SCAN-D4": 13.57, "B2GP-PLYP-D3(BJ)": 13.47, "CCSD(T)": 13.53}, {"member": "e⁻ + WF5(NCO) → WF4(NCO)⁺ + F + 2 e⁻ (X = NCO, isocyanato)", "ωB97M-V": 13.19, "PBE0-D3(BJ)": 13.1, "r²SCAN-D4": 13.3, "B2GP-PLYP-D3(BJ)": 13.16}, {"member": "e⁻ + WF5(NH2) → WF4(NH2)⁺ + F + 2 e⁻ (X = NH2, amido)", "ωB97M-V": 12.86, "PBE0-D3(BJ)": 12.75, "r²SCAN-D4": 12.93, "B2GP-PLYP-D3(BJ)": 12.85, "CCSD(T)": 12.92}, {"member": "e⁻ + WF5(NHMe) → WF4(NHMe)⁺ + F + 2 e⁻ (X = NHMe, methylamido)", "ωB97M-V": 12.62, "PBE0-D3(BJ)": 12.5, "r²SCAN-D4": 12.68, "B2GP-PLYP-D3(BJ)": 12.58}, {"member": "e⁻ + WF5(NHtBu) → WF4(NHtBu)⁺ + F + 2 e⁻ (X = NHtBu, tert-butylamido)", "ωB97M-V": 12.22, "PBE0-D3(BJ)": 12.05, "r²SCAN-D4": 12.21, "B2GP-PLYP-D3(BJ)": 12.16}, {"member": "e⁻ + WF5(NEtMe) → WF4(NEtMe)⁺ + F + 2 e⁻ (X = NEtMe, ethylmethylamido)", "ωB97M-V": 12.16, "PBE0-D3(BJ)": 12.0, "r²SCAN-D4": 12.2, "B2GP-PLYP-D3(BJ)": 12.1}, {"member": "e⁻ + WF5(NEt2) → WF4(NEt2)⁺ + F + 2 e⁻ (X = NEt2, diethylamido)", "ωB97M-V": 12.05, "PBE0-D3(BJ)": 11.89, "r²SCAN-D4": 12.07, "B2GP-PLYP-D3(BJ)": 11.98}, {"member": "e⁻ + WF5(NiPr2) → WF4(NiPr2)⁺ + F + 2 e⁻ (X = NiPr2, diisopropylamido)", "ωB97M-V": 11.75, "PBE0-D3(BJ)": 11.57, "r²SCAN-D4": 11.77, "B2GP-PLYP-D3(BJ)": 11.67}, {"member": "e⁻ + WF5(OH) → WF4(OH)⁺ + F + 2 e⁻ (X = OH, hydroxo)", "ωB97M-V": 13.29, "PBE0-D3(BJ)": 13.17, "r²SCAN-D4": 13.35, "B2GP-PLYP-D3(BJ)": 13.26, "CCSD(T)": 13.34}, {"member": "e⁻ + WF5(OEt) → WF4(OEt)⁺ + F + 2 e⁻ (X = OEt, ethoxo)", "ωB97M-V": 12.72, "PBE0-D3(BJ)": 12.59, "r²SCAN-D4": 12.77, "B2GP-PLYP-D3(BJ)": 12.65}, {"member": "e⁻ + WF5(OiPr) → WF4(OiPr)⁺ + F + 2 e⁻ (X = OiPr, isopropoxo)", "ωB97M-V": 12.54, "PBE0-D3(BJ)": 12.42, "r²SCAN-D4": 12.58, "B2GP-PLYP-D3(BJ)": 12.46}, {"member": "e⁻ + WF5(OtBu) → WF4(OtBu)⁺ (as loosely held pieces) + F + 2 e⁻ (X = OtBu, tert-butoxo)", "note": "WF4(OtBu)⁺ has 1 stretched or broken C–O bond (2.80 Å). Without the long bond, its pieces are WF4O (Hirshfeld charge +0.08) and C4H9 (Hirshfeld charge +0.92). So this value isn't comparable with an intact ion's.", "ωB97M-V": 12.04, "PBE0-D3(BJ)": 11.98, "r²SCAN-D4": 12.09, "B2GP-PLYP-D3(BJ)": 11.95}, {"member": "e⁻ + WF5(OSiMe3) → WF4(OSiMe3)⁺ + F + 2 e⁻ (X = OSiMe3, trimethylsiloxo)", "ωB97M-V": 12.34, "PBE0-D3(BJ)": 12.2, "r²SCAN-D4": 12.4, "B2GP-PLYP-D3(BJ)": 12.28}, {"member": "e⁻ + WF5(SH) → WF4(SH)⁺ + F + 2 e⁻ (X = SH, sulfanyl)", "ωB97M-V": 12.99, "PBE0-D3(BJ)": 12.89, "r²SCAN-D4": 13.07, "B2GP-PLYP-D3(BJ)": 12.95, "CCSD(T)": 13.01}, {"member": "e⁻ + WF5(SMe) → WF4(SMe)⁺ + F + 2 e⁻ (X = SMe, methanethiolato)", "ωB97M-V": 12.6, "PBE0-D3(BJ)": 12.49, "r²SCAN-D4": 12.66, "B2GP-PLYP-D3(BJ)": 12.55}], "agreement": {"margin": 0.05, "all methods": {"on_each_member's_sign": {"agree": 24, "disagree": 0}, "on_each_pair's_order": {"agree": 258, "disagree": 1, "too_close_to_tell": 17}}, "PBE0-D3(BJ) against ωB97M-V": {"on_each_member's_sign": {"agree": 24, "disagree": 0}, "on_each_pair's_order": {"agree": 263, "disagree": 1, "too_close_to_tell": 12}, "mean_difference": -0.132, "mean_absolute_difference_as_percent_of_the_mean_size": 1.0, "mean_absolute_difference_in_changes_between_members_as_percent_of_their_mean_size": 5.8}, "r²SCAN-D4 against ωB97M-V": {"on_each_member's_sign": {"agree": 24, "disagree": 0}, "on_each_pair's_order": {"agree": 260, "disagree": 0, "too_close_to_tell": 16}, "mean_difference": 0.0438, "mean_absolute_difference_as_percent_of_the_mean_size": 0.4, "mean_absolute_difference_in_changes_between_members_as_percent_of_their_mean_size": 5.8}, "B2GP-PLYP-D3(BJ) against ωB97M-V": {"on_each_member's_sign": {"agree": 24, "disagree": 0}, "on_each_pair's_order": {"agree": 264, "disagree": 0, "too_close_to_tell": 12}, "mean_difference": -0.0554, "mean_absolute_difference_as_percent_of_the_mean_size": 0.4, "mean_absolute_difference_in_changes_between_members_as_percent_of_their_mean_size": 4.5}, "CCSD(T) against ωB97M-V": {"on_each_member's_sign": {"agree": 6, "disagree": 0}, "on_each_pair's_order": {"agree": 14, "disagree": 0, "too_close_to_tell": 1}, "mean_difference": 0.0233, "mean_absolute_difference_as_percent_of_the_mean_size": 0.2, "mean_absolute_difference_in_changes_between_members_as_percent_of_their_mean_size": 7.2}}}, {"quantity": "the threshold at 0 K of dissociative attachment, with the electron on what remains, in eV", "methods_and_checks": ["A threshold is the least energy that an electron has to bring for the parts at rest, with no barrier or resonance calculated, and a negative one means that the step gives out energy. Single points in PySCF, in a triple-zeta basis with diffuse functions (quadruple zeta for CCSD(T)), on ωB97X-D3(BJ) structures, with a shared spin–orbit shift and, unless the value is vertical, zero-point energy. A member may never have been made. Each ion has the lowest form that any start reached. Other isomers weren't searched for, and may lie lower. Thresholds of attachment aren't checked against measurements."], "members": [{"member": "e⁻ + WHF5 → WHF4⁻ + F (X = H)", "ωB97M-V": 1.85, "PBE0-D3(BJ)": 2.05, "r²SCAN-D4": 2.6, "B2GP-PLYP-D3(BJ)": 2.04, "CCSD(T)": 1.87}, {"member": "e⁻ + WEtF5 → WEtF4⁻ + F (X = Et)", "ωB97M-V": 2.23, "PBE0-D3(BJ)": 2.4, "r²SCAN-D4": 2.99, "B2GP-PLYP-D3(BJ)": 2.42}, {"member": "e⁻ + W(iPr)F5 → W(iPr)F4⁻ + F (X = iPr, isopropyl)", "ωB97M-V": 2.24, "PBE0-D3(BJ)": 2.42, "r²SCAN-D4": 2.97, "B2GP-PLYP-D3(BJ)": 2.44}, {"member": "e⁻ + W(tBu)F5 → W(tBu)F4⁻ + F (X = tBu, tert-butyl)", "ωB97M-V": 2.16, "PBE0-D3(BJ)": 2.33, "r²SCAN-D4": 2.89, "B2GP-PLYP-D3(BJ)": 2.36}, {"member": "e⁻ + W(CF3)F5 → W(CF3)F4⁻ + F (X = CF3, trifluoromethyl)", "ωB97M-V": 1.25, "PBE0-D3(BJ)": 1.46, "r²SCAN-D4": 2.04, "B2GP-PLYP-D3(BJ)": 1.47}, {"member": "e⁻ + W(vinyl)F5 → W(vinyl)F4⁻ (rearranged) + F (X = vinyl, vinyl)", "note": "W(vinyl)F4⁻ has 1 new W–C contact at a bonding distance (2.12 Å). So this value isn't comparable with an intact ion's. The triplet of W(vinyl)F4⁻ lies too close to its singlet to be sure of its spin.", "ωB97M-V": 1.88, "PBE0-D3(BJ)": 1.81, "r²SCAN-D4": 2.22, "B2GP-PLYP-D3(BJ)": 1.71}, {"member": "e⁻ + WPhF5 → WPhF4⁻ + F (X = Ph)", "ωB97M-V": 1.82, "PBE0-D3(BJ)": 1.96, "r²SCAN-D4": 2.5, "B2GP-PLYP-D3(BJ)": 2.11}, {"member": "e⁻ + W(SiMe3)F5 → W(SiMe3)F4⁻ + F (X = SiMe3, trimethylsilyl)", "ωB97M-V": 1.98, "PBE0-D3(BJ)": 2.07, "r²SCAN-D4": 2.53, "B2GP-PLYP-D3(BJ)": 2.11}, {"member": "e⁻ + WF6 → WF5⁻ + F (X = F)", "note": "CCSD(T) is unsure, since its triples move it by 0.60 eV for this value.", "ωB97M-V": 2.57, "PBE0-D3(BJ)": 2.71, "r²SCAN-D4": 3.29, "B2GP-PLYP-D3(BJ)": 2.79, "CCSD(T)": 2.62}, {"member": "e⁻ + WF5Cl → WF4Cl⁻ + F (X = Cl)", "note": "CCSD(T) is unsure, since its triples move it by 0.72 eV for this value.", "ωB97M-V": 1.85, "PBE0-D3(BJ)": 2.1, "r²SCAN-D4": 2.79, "B2GP-PLYP-D3(BJ)": 2.17, "CCSD(T)": 1.96}, {"member": "e⁻ + WF5(NCO) → WF4(NCO)⁻ + F (X = NCO, isocyanato)", "ωB97M-V": 2.02, "PBE0-D3(BJ)": 2.27, "r²SCAN-D4": 2.96, "B2GP-PLYP-D3(BJ)": 2.33}, {"member": "e⁻ + WF5(NH2) → WF4(NH2)⁻ + F (X = NH2, amido)", "note": "CCSD(T) is unsure, since its triples move it by 0.63 eV for this value.", "ωB97M-V": 2.7, "PBE0-D3(BJ)": 2.92, "r²SCAN-D4": 3.56, "B2GP-PLYP-D3(BJ)": 2.97, "CCSD(T)": 2.81}, {"member": "e⁻ + WF5(NHMe) → WF4(NHMe)⁻ + F (X = NHMe, methylamido)", "ωB97M-V": 2.79, "PBE0-D3(BJ)": 3.01, "r²SCAN-D4": 3.65, "B2GP-PLYP-D3(BJ)": 3.1}, {"member": "e⁻ + WF5(NHtBu) → WF4(NHtBu)⁻ + F (X = NHtBu, tert-butylamido)", "ωB97M-V": 2.68, "PBE0-D3(BJ)": 2.91, "r²SCAN-D4": 3.52, "B2GP-PLYP-D3(BJ)": 3.01}, {"member": "e⁻ + WF5(NEtMe) → WF4(NEtMe)⁻ + F (X = NEtMe, ethylmethylamido)", "ωB97M-V": 2.85, "PBE0-D3(BJ)": 3.08, "r²SCAN-D4": 3.73, "B2GP-PLYP-D3(BJ)": 3.2}, {"member": "e⁻ + WF5(NEt2) → WF4(NEt2)⁻ + F (X = NEt2, diethylamido)", "ωB97M-V": 2.85, "PBE0-D3(BJ)": 3.09, "r²SCAN-D4": 3.73, "B2GP-PLYP-D3(BJ)": 3.22}, {"member": "e⁻ + WF5(NiPr2) → WF4(NiPr2)⁻ + F (X = NiPr2, diisopropylamido)", "ωB97M-V": 2.77, "PBE0-D3(BJ)": 2.98, "r²SCAN-D4": 3.62, "B2GP-PLYP-D3(BJ)": 3.14}, {"member": "e⁻ + WF5(OH) → WF4(OH)⁻ + F (X = OH, hydroxo)", "note": "The methods disagree on the spin of WF4(OH)⁻: the singlet is lower in r²SCAN-D4, by up to 0.03 eV. The relaxed WF4(OH)⁻ is taken as the triplet in every method. CCSD(T) is unsure, since its triples move it by 0.63 eV for this value.", "ωB97M-V": 2.74, "PBE0-D3(BJ)": 2.95, "r²SCAN-D4": 3.59, "B2GP-PLYP-D3(BJ)": 3.0, "CCSD(T)": 2.81}, {"member": "e⁻ + WF5(OEt) → WF4(OEt)⁻ + F (X = OEt, ethoxo)", "ωB97M-V": 3.08, "PBE0-D3(BJ)": 3.33}, {"member": "e⁻ + WF5(OiPr) → WF4(OiPr)⁻ + F (X = OiPr, isopropoxo)", "ωB97M-V": 3.09, "PBE0-D3(BJ)": 3.35, "r²SCAN-D4": 3.97, "B2GP-PLYP-D3(BJ)": 3.43}, {"member": "e⁻ + WF5(OtBu) → WF4(OtBu)⁻ + F (X = OtBu, tert-butoxo)", "ωB97M-V": 3.16, "PBE0-D3(BJ)": 3.42, "r²SCAN-D4": 4.03, "B2GP-PLYP-D3(BJ)": 3.51}, {"member": "e⁻ + WF5(OSiMe3) → WF4(OSiMe3)⁻ + F (X = OSiMe3, trimethylsiloxo)", "note": "The methods disagree on the spin of WF4(OSiMe3)⁻: the singlet is lower in r²SCAN-D4, by up to 0.03 eV. The relaxed WF4(OSiMe3)⁻ is taken as the triplet in every method.", "ωB97M-V": 3.07, "PBE0-D3(BJ)": 3.35, "r²SCAN-D4": 3.97, "B2GP-PLYP-D3(BJ)": 3.39}, {"member": "e⁻ + WF5(SH) → WF4(SH)⁻ + F (X = SH, sulfanyl)", "note": "CCSD(T) is unsure, since its triples move it by 0.69 eV for this value. The singlet of WF4(SH)⁻ lies too close to its triplet to be sure of its spin.", "ωB97M-V": 1.98, "PBE0-D3(BJ)": 2.21, "r²SCAN-D4": 2.84, "B2GP-PLYP-D3(BJ)": 2.3, "CCSD(T)": 2.11}, {"member": "e⁻ + WF5(SMe) → WF4(SMe)⁻ + F (X = SMe, methanethiolato)", "note": "The singlet of WF4(SMe)⁻ lies too close to its triplet to be sure of its spin.", "ωB97M-V": 2.12, "PBE0-D3(BJ)": 2.35, "r²SCAN-D4": 2.97, "B2GP-PLYP-D3(BJ)": 2.47}]}]}